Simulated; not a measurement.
{"formula": "Ca5(PO4)3Br", "space_group": "P6_3/m", "property": "electric field gradients and quadrupole couplings", "method": {"name": "r²SCAN", "program": "dft", "known_error": "In our tests on 74 crystals, 83 quadrupole couplings of various elements lay typically 10% from the measured ones, and within 25% four times in five, though small ones can be far off."}, "notes": ["The gradients are for atoms at rest. Vzz is the tensor's principal value of largest size. A coupling is the size of eQVzz/h, for the isotope's tabulated quadrupole moment Q (Stone, IAEA, INDC(NDS)-0833, 2021). A site's number counts its element's sites in the structure's order.", "The remaining notes are on the crystal's structure and ground state.", "The gap in r²SCAN is typically 20 to 30% too narrow, by our tests."], "values": {"sites": {"Ca1": {"Vzz_1e21_V_per_m2": -1.69, "asymmetry": 0.0, "isotope": "43Ca", "quadrupole_coupling_size_MHz": 1.67, "highest_NQR_line_MHz": 0.358}, "Ca2": {"Vzz_1e21_V_per_m2": -3.04, "asymmetry": 0.56, "isotope": "43Ca", "quadrupole_coupling_size_MHz": 3.0, "highest_NQR_line_MHz": 0.623}, "P": {"Vzz_1e21_V_per_m2": 0.99, "asymmetry": 0.76}, "O1": {"Vzz_1e21_V_per_m2": 8.54, "asymmetry": 0.05, "isotope": "17O", "quadrupole_coupling_size_MHz": 5.29, "highest_NQR_line_MHz": 1.59}, "O2": {"Vzz_1e21_V_per_m2": 7.91, "asymmetry": 0.07, "isotope": "17O", "quadrupole_coupling_size_MHz": 4.89, "highest_NQR_line_MHz": 1.47}, "O3": {"Vzz_1e21_V_per_m2": 7.93, "asymmetry": 0.05, "isotope": "17O", "quadrupole_coupling_size_MHz": 4.91, "highest_NQR_line_MHz": 1.47}, "Br": {"Vzz_1e21_V_per_m2": -0.46, "asymmetry": 0.0, "Vzz_axis": "along c (towards a neighbouring Br)", "isotope": "79Br", "quadrupole_coupling_size_MHz": 3.45, "highest_NQR_line_MHz": 1.73}}}, "structure": {"cell": {"a": 9.811, "c": 6.688}, "sites": [["Ca", "4f", "1/3", "2/3", 0.0055], ["Ca", "6h", 0.2706, 0.0207, 0.25], ["P", "6h", 0.4147, 0.3806, 0.25], ["O", "6h", 0.1422, 0.6404, 0.25], ["O", "6h", 0.5368, 0.1343, 0.25], ["O", "12i", 0.0852, 0.3583, 0.5642], ["Br", "2b", 0, 0, 0]], "relaxed_in": "r²SCAN", "starting_structure": "a calculated one from the Materials Cloud three-dimensional crystals database, as copied in the data set Massive Atomic Diversity"}, "ground_state": {"method": "r²SCAN", "program": "dft", "energy_above_hull_meV_per_atom": 0, "magnetic_order": "none"}, "notes_on_the_results": {"notes": ["By Löwdin's projections, Br's p orbital along the axis of Vzz holds 1.83 electrons, and the two across it 1.82 each on average. These counts move charge from anions to cations, so they compare only between sites with like neighbours, and to about 0.03 electron. In our tests an imbalance of under 0.2 electron followed the gradient poorly."]}, "run_times": {"this_property": ["r²SCAN single point with electric field gradients (42 atoms, 96 k-points): 13 s on 16 vCPUs (AMD EPYC).", "r²SCAN single point (42 atoms, 96 k-points): 25 s on 16 vCPUs (AMD EPYC).", "Together these used 10 vCPU-minutes."]}}